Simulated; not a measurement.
{"title": "HBr splitting its H–Br bond, from starts over Hf and O, on bare monoclinic HfO₂(001)", "sort": "an etchant's dissociation", "process": "chemical etching, by neutral molecules or atoms in a vacuum, with no ions, light or solvent", "equation": "the surface + HBr(g) → Br (on 2 Hf) + H (on 1 O)", "notation": "A star marks an atom that is bound to the rest of the solid, a dot a dangling bond, and (g) one molecule or atom in the gas.", "surface": "bare monoclinic HfO₂(001).", "molecules": ["HBr, hydrogen bromide"], "series": [{"series": "A molecule parts over two of the surface's atoms (the proton's relay: none; the surface: bare monoclinic HfO₂(001); the atoms to which its halves are drawn: Hf and O)", "what_changes": "the etchant", "here": "HBr"}, {"series": "A molecule parts over two of the surface's atoms (the etchant: HBr; the proton's relay: none; the atoms to which its halves are drawn: a cation and O)", "what_changes": "the surface and its site", "here": "bare monoclinic HfO₂(001); Hf and O"}, {"series": "A molecule parts over two of the surface's atoms (the etchant: HBr; the proton's relay: none; the surface: bare monoclinic HfO₂(001); the atoms to which its halves are drawn: Hf and O; the earlier steps' gas: HBr)", "what_changes": "the number of earlier steps on that atom", "here": "0"}], "method": {"slab": "The slab was cut from the bulk crystal, with 4 trilayers, of which the lowest is held. Its back is bare and relaxed. For this record DFT relaxed all but the 24 held atoms of the slab's 96 (Hf₃₂O₆₄), in a periodic cell of 10.18 by 10.37 Å at 90° (1.06 nm²) that is 25 Å high.", "dft": "Plane-wave PAW DFT, with a cutoff of 540 eV (around which the plane waves fade out), the Γ point alone, Gaussian smearing of 0.01 eV and a dipole correction. Each gas is one molecule in a box, at the same cutoff. Structures were converged on r²SCAN+rVV10's own forces, to 0.03 eV/Å unless a doubt says otherwise, by our optimiser, in which a learned potential only chooses the next point. Each energy is then a single point with a search for lower electronic states, magnetic ones included. The values in HSE06-D3(BJ), rev-vdW-DF2, RPBE and ωB97M-V are such single points on r²SCAN+rVV10's structures, and not those methods' own minima or saddles. RPBE has no dispersion term, so can put a state that dispersion binds, as it does a large adsorbed molecule, far too high.", "search": "Paths were searched with the potential PET-MAD (PET-MAD-S 1.6, learned from r²SCAN without spin), with D3(BJ) added. From 9 choices of reacting atoms it relaxed 80 poses with the bonds half made, tried to climb from 16 of them to saddles, and drove the bonds from 10 other starts, and found 10 paths, repeats included. The choices were of these sorts: over two bonded atoms; over two atoms that aren't bonded. One of the lowest paths was then tried in DFT. A lower path, or another reaction altogether, may exist. Any barrier between the gas and the path's start wasn't searched for in DFT. Beside those counts, a second search from 39 new starts, with another learned potential, offered DFT no further path.", "zero_point_terms": "They are harmonic, from the vibrations of 10 atoms at and around the reacting bonds, with all the others held."}, "known_errors": ["This sort of step hasn't been checked against measurements. Where 17 saddles from the same search were set against experiments, mostly for small molecules on silicon and metals, r²SCAN+rVV10's energy from the gas was off by 0.38 eV on average (70% of their mean size), and too low in 16.", "In a random 44 steps with a whole barrier, a harder search from another seed moved that by a mean 0.04 eV (3%), and lowered no highest saddle by over 0.05 eV, but in two it found only a barrier 0.3 or 0.5 eV (5 or 48%) higher. Of eight with a partial or stray path, it lowered one by 1.05 eV (75% of those barriers' mean). Of 11 with no barrier, it gave a saddle in one. ", "Energies are electronic ones, extrapolated to no smearing, with no zero-point, thermal or entropy terms and no spin–orbit coupling. They hold for this slab and coverage, and the slab's size wasn't varied for this case."], "reacting_bonds": {"mechanism_searched": "The molecule's Br is drawn towards Hf, but may end elsewhere. Its H is drawn towards O, but may end elsewhere.", "site_and_mechanism": "over two bonded atoms", "bonds_to_break": ["Br97–H98"], "pairs_that_the_search_drew_together": ["Hf85–Br97", "O92–H98"]}, "outcome": "No barrier was found along this path. DFT followed it downhill to the reacted state. It starts 0.21 eV below the reactants apart, with the gas's nearest atom 3.1 Å from one of the surface's.", "values": [{"quantity": "barrier from the path's start to its end", "definition": "No saddle was found, in r²SCAN+rVV10. The other methods didn't test that.", "eV": {"r²SCAN+rVV10": 0.0}}, {"quantity": "reaction energy", "definition": "The energy of the path's end less that of the reactants apart. It's negative where the step releases energy. The product is the minimum in which this path ends, and may not be the lowest.", "eV": {"r²SCAN+rVV10": -1.66, "HSE06-D3(BJ)": -1.75, "rev-vdW-DF2": -1.39, "RPBE": -0.92, "ωB97M-V": -1.73}, "agreement": "The slab's 4 methods with dispersion agree on the sign, and span 0.36 eV, or 22% of r²SCAN+rVV10's value. RPBE, without dispersion, has the same sign as r²SCAN+rVV10.", "zero_point_term_to_add_eV": {"r²SCAN+rVV10": 0.14}}, {"quantity": "reaction energy to the lowest product found", "definition": "The energy of the same bond's splitting, to the lowest product of a separate search over sites and conformers, which a learned potential proposed and DFT relaxed. No path to that product was calculated. This case's series take this value. Its route or site: over two bonded atoms. In it Hf85 is bonded to O93, O77, O74, O69 and Br97; O92 is bonded to H98, Hf84 and Hf87; Br97 is bonded to Hf85; H98 is bonded to O92. The lowest product also has Hf87–O92 formed, and Hf85–O92 parted, which its energy includes.", "eV": {"r²SCAN+rVV10": -3.11, "HSE06-D3(BJ)": -3.25, "rev-vdW-DF2": -2.67, "RPBE": -2.01, "ωB97M-V": -3.13}, "agreement": "The slab's 4 methods with dispersion agree on the sign, and span 0.58 eV, or 19% of r²SCAN+rVV10's value. RPBE, without dispersion, has the same sign as r²SCAN+rVV10."}], "states": {"about": "All of these are r²SCAN+rVV10's, unless a key names another method. An atom's number is its place in the cell, and a bonded neighbour is any atom within about 1.3 times the sum of the covalent radii, which at a saddle can be a mere contact. Energies count from the surface before the step, with any arriving gas far away. Stiff vibrations are the harmonic ones above 1300 cm⁻¹, of the atoms around the reacting bonds alone. A slab's gap and edges are those of the whole thin slab at its k-points, surface states and underside included, so they aren't the material's own. Where a molecule has no bound empty level, its LUMO is a state of its box. The dipole is the whole cell's, and is positive where its positive end is on top.", "in_order": [{"state": "the surface before the step", "is": "a minimum", "bonded_neighbours_Å": {"Hf85": "O77 1.95, O93 1.98, O74 2.06, O92 2.08, O69 2.26", "O92": "Hf84 1.99, Hf85 2.08"}, "bader_charges_e": {"Hf85": 2.65, "O92": -1.32}, "gap_eV": {"r²SCAN+rVV10": 4.24, "HSE06-D3(BJ)": 5.33}, "band_edges_from_the_vacuum_eV": {"r²SCAN+rVV10": {"highest_filled": -7.39, "lowest_empty": -3.15}, "HSE06-D3(BJ)": {"highest_filled": -8.09, "lowest_empty": -2.75}}, "dipole_e_Å": 0.0}, {"state": "the arriving gas", "is": "a molecule of HBr", "lengths_Å": {"Br97–H98": 1.42}, "stiff_vibrations_per_cm": [2637], "bonded_neighbours_Å": {"Br97": "H98 1.42", "H98": "Br97 1.42"}, "bader_charges_e": {"Br97": -0.13, "H98": 0.13}, "homo_lumo_gap_eV": {"r²SCAN+rVV10": 6.8, "HSE06-D3(BJ)": 7.31}}, {"state": "the path's start", "is": "no minimum, but the point from which DFT's free relaxation began, as the potential's search placed it", "energy_eV": -0.21, "lengths_Å": {"Br97–H98": 1.42, "Hf85–Br97": 4.06, "O92–H98": 3.13}}, {"state": "the path's end", "is": "a minimum", "energy_eV": -1.66, "lengths_Å": {"Br97–H98": 2.26, "Hf85–Br97": 2.73, "O92–H98": 3.18}, "stiff_vibrations_per_cm": [3486], "bonded_neighbours_Å": {"Hf85": "O77 1.95, O93 2.01, O92 2.09, O74 2.11, Br97 2.73", "O92": "Hf84 1.96, Hf85 2.09", "Br97": "Hf85 2.73, Hf83 3.12", "H98": "O95 0.98"}, "bader_charges_e": {"Hf85": 2.65, "O92": -1.32, "Br97": -0.67, "H98": 0.61, "sum over the atoms from the gas": -0.06}, "gap_eV": {"r²SCAN+rVV10": 3.86, "HSE06-D3(BJ)": 4.81}, "dipole_e_Å": -0.07, "other_bonds_since_the_reactants": "Hf83–Br97 and O95–H98 formed, and O69–Hf85 parted"}]}, "structures": {"about": "Positions in Å of the reacting groups and the atoms that hold them, with the vacuum along +z. The minima and saddles are r²SCAN+rVV10's. The slab is periodic in its plane, so two bonded atoms may be printed a cell apart.", "the path's start": "O69 2.85 1.24 13.35; O74 3.15 -1.27 13.97; O77 5.22 1.53 14.29; Hf83 6.67 2.80 14.85; Hf84 6.67 -2.38 14.84; Hf85 3.97 0.26 15.08; O92 5.50 -1.02 15.70; O93 2.71 1.53 15.94; O95 7.82 1.50 15.95; Br97 4.68 0.55 19.07; H98 5.86 -0.12 18.68", "the path's end": "O69 2.71 1.43 13.22; O74 3.24 -1.17 14.07; O77 5.19 1.47 14.23; Hf83 6.52 2.84 14.90; Hf84 6.82 -2.56 14.81; Hf85 4.22 0.20 15.34; O92 5.75 -1.18 15.70; O93 2.68 1.38 15.86; O95 7.98 1.43 16.02; Br97 5.34 1.51 17.46; H98 7.50 1.22 16.84"}, "run_times": ["search for the step's paths with the learned potential PET-MAD and D3(BJ) (98 atoms): 875 s on 16 vCPUs (AMD EPYC).", "starts for a second search with the learned potential PET-MAD and D3(BJ) (98 atoms): 363 s on 8 vCPUs (AMD EPYC).", "searches for saddles and their ends with a learned potential, and not DFT (98 atoms): 12 s on one shared H100.", "r²SCAN+rVV10 relaxation, with the learned potential PET-MAD choosing the steps, 2 runs (96 to 98 atoms): 49 to 108 s each on 16 vCPUs (AMD EPYC, Intel Xeon).", "r²SCAN+rVV10 single point, with a search for lower electronic states, 4 runs (96 to 98 atoms): 81 to 106 s each on 16 vCPUs (AMD EPYC, Intel Xeon).", "r²SCAN+rVV10 relaxation of a molecule in the DFT code, with the learned potential PET-MAD choosing the steps (2 atoms): 13 s on 8 vCPUs (AMD EPYC).", "r²SCAN+rVV10 single point of a molecule in the DFT code, with a search for lower electronic states (2 atoms): 16 s on 8 vCPUs (AMD EPYC).", "r²SCAN+rVV10 search for saddles and their ends in the DFT code, with the learned potential PET-MAD choosing the steps (98 atoms): 258 s on 16 vCPUs (AMD EPYC).", "search for the lowest product with the learned potential PET-MAD and D3(BJ) (98 atoms): 523 s on 16 vCPUs (AMD EPYC).", "rev-vdW-DF2 single point, with a search for lower electronic states, 3 runs (96 to 98 atoms): 45 to 84 s each on 16 vCPUs (AMD EPYC, Intel Xeon).", "RPBE single point, with a search for lower electronic states, 3 runs (96 to 98 atoms): 55 to 86 s each on 16 vCPUs (AMD EPYC, Intel Xeon).", "HSE06-D3(BJ) single point, with a search for lower electronic states (98 atoms): 579 s on 16 vCPUs (AMD EPYC).", "ωB97M-V single point, with a search for lower electronic states (98 atoms): 1,930 s on 16 vCPUs (Intel Xeon).", "rev-vdW-DF2 single point of a molecule in the DFT code, with a search for lower electronic states (2 atoms): 11 s on 8 vCPUs (AMD EPYC).", "RPBE single point of a molecule in the DFT code, with a search for lower electronic states (2 atoms): 6 s on 8 vCPUs (AMD EPYC).", "HSE06-D3(BJ) single point of a molecule in the DFT code, with a search for lower electronic states (2 atoms): 13 s on 8 vCPUs (AMD EPYC).", "ωB97M-V single point of a molecule in the DFT code, with a search for lower electronic states (2 atoms): 33 s on 8 vCPUs (AMD EPYC).", "HSE06-D3(BJ) single point, with a search for lower electronic states, 2 runs (96 to 98 atoms): 18 s each on one H200.", "ωB97M-V single point, with a search for lower electronic states, 2 runs (96 to 98 atoms): 38 to 41 s each on one H200.", "r²SCAN+rVV10 force constants by finite differences in the DFT code, 2 runs (96 to 98 atoms): 612 to 762 s each on 16 vCPUs (AMD EPYC 9755).", "r²SCAN+rVV10 force constants by finite differences in the DFT code (2 atoms): 20 s on 8 vCPUs (AMD EPYC)."]}